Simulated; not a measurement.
{"formula": "RhVTe4", "space_group": "Cm", "property": "band gap", "method": {"name": "HSE06, without phonons or spin–orbit coupling", "program": "dft", "known_error": "In our tests HSE06 left no gap in two magnets that are measured to have one of about 1 eV or more."}, "notes": ["The calculation keeps the crystal's symmetry, so it could miss a gap that needs orbitals or charges to order, or atoms to pair.", "The remaining notes are on the crystal's structure and ground state.", "r²SCAN+rVV10 can give a metal moments that are too large, or that the real one lacks, and can choose the wrong order."], "structure": {"cell": {"a": 13.593, "b": 3.828, "c": 6.31, "beta": 113.24}, "sites": [["Rh", "2a", 0, 0, 0], ["V", "2a", 0.4869, 0, 0.587], ["Te", "2a", 0.0987, 0, 0.4618], ["Te", "2a", 0.3919, 0, 0.1073], ["Te", "2a", 0.6377, 0, 0.9906], ["Te", "2a", 0.8488, 0, 0.5773]], "relaxed_in": "r²SCAN+rVV10", "starting_structure": "a calculated one from the Alexandria database"}, "values": {"band_gap_eV": 0.0}, "ground_state": {"method": "r²SCAN+rVV10", "program": "dft", "energy_above_hull_meV_per_atom": 69, "band_gap_eV": 0.0, "band_gap_with_spin_orbit_eV": 0.0, "magnetic_order": "antiferromagnetic"}, "notes_on_the_results": {"notes": ["The remaining notes are on the crystal's structure and ground state.", "Another structure of this formula, one built by analogy with a form of TaRhTe₄, in space group Pmn2_1, lies 11 meV per atom below the crystal."]}, "run_times": {"this_property": ["HSE06 single point with band energies (12 atoms, 70 k-points, bands at 11 k-points, spin-polarised): 1.7 min on 16 vCPUs (AMD EPYC).", "HSE06 single point with band energies (12 atoms, 70 k-points, bands at 11 k-points, spin-polarised): 84 s on 32 vCPUs (AMD EPYC).", "PBEsol+U single point, 6 runs (12 atoms, 8 k-points, spin-polarised): 8 to 31 s each on 4 vCPUs, summing to 96 s.", "PBEsol+U search for the lowest filling of the orbitals (12 atoms, 8 k-points, spin-polarised, light settings): 1.8 min on 4 vCPUs (AMD EPYC).", "Together these used 86 vCPU-minutes."]}}